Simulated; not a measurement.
{"formula": "CaFeF5", "space_group": "P2_1/c", "property": "relaxed structure and formation energy", "method": {"name": "r²SCAN+U (U = 2.5 eV on Fe)", "program": "dft", "known_error": "On oxides and halides with a U in our tests, it missed measured formation enthalpies by 0.03 eV per atom and volumes by 1% on average. Its competing phases and elements may have used any of our builds. Put on one zero, their energies agreed within 0.13 meV per atom in nine of ten, but about one magnetic run in fifty ended in another state."}, "notes": ["The hull is built from a list of measured and predicted phases of these elements, in the same method. Most of those were relaxed by a learned potential and then loosely by DFT, which in a few left the potential's cell as it was.", "The energies of the metals with a U, and of O₂, F₂ and Cl₂, each have a shift that is fitted to measured formation enthalpies.", "In our tests on fluorides of Cr and Co, the method favoured the metal's higher valence by about 0.2 eV per metal atom, which bears on the energy above the hull.", "A label such as F1 counts that element's sites, in the structure's order.", "The formation energy is relative to fcc Ca, Fe's fitted energy and F₂'s fitted energy.", "In our tests on five chlorides and bromides, the gap in r²SCAN with a U was up to 1.5 eV too narrow. We have tested no fluoride, whose gap may be several eV too narrow.", "r²SCAN+U can choose the wrong magnetic order, or give one to a crystal that really has none."], "caution": "Some of these results are doubtful; see the notes after them.", "structure": {"cell": {"a": 5.494, "b": 10.118, "c": 7.601, "beta": 109.8}, "sites": [["Ca", "4e", 0.0308, 0.02, 0.2549], ["Fe", "4e", 0.3934, 0.2457, 0.6], ["F", "4e", 0.104, 0.1196, 0.5551], ["F", "4e", 0.1434, 0.1117, 1.0036], ["F", "4e", 0.3254, 0.64, 0.3615], ["F", "4e", 0.3467, 0.2023, 0.3371], ["F", "4e", 0.3867, 0.6004, 0.8089]], "relaxed_in": "r²SCAN+U (U = 2.5 eV on Fe)", "before_relaxation": {"source": "a calculated one from the Open Quantum Materials Database", "space_group": "P2_1/c", "cell": {"a": 5.163, "b": 9.932, "c": 7.411, "beta": 109.65}, "sites": [["Ca", "4e", 0.0363, 0.0161, 0.259], ["Fe", "4e", 0.395, 0.2407, 0.6078], ["F", "4e", 0.0498, 0.132, 0.541], ["F", "4e", 0.163, 0.1068, 0.9984], ["F", "4e", 0.2752, 0.6714, 0.361], ["F", "4e", 0.3695, 0.1845, 0.3468], ["F", "4e", 0.4389, 0.579, 0.7791]]}}, "values": {"formation_energy_eV_per_atom": -3.318, "energy_above_hull_meV_per_atom": 15, "band_gap_eV": 3.75, "gap_is_direct": false, "least_direct_gap_eV": 3.76, "density_g_per_cm3": 3.19, "volume_Å3_per_atom": 14.2, "magnetic_order": "antiferromagnetic", "kind_of_order_is_decided_in_this_method": true, "net_moment_μB_per_formula_unit": 0.0, "dimensions_of_bonding": 3, "is_polar": false, "nearest_neighbours_Å": {"Fe–F": 1.87, "Ca–F": 2.22}, "neighbours": {"Ca": "7 F at 2.22 to 2.46 Å", "Fe": "6 F at 1.87 to 1.98 Å [FeF₆ octahedron, angles 82 to 98°]", "F1 and F2": "1 Fe at 1.96 to 1.98 Å and 2 Ca at 2.30 to 2.40 Å", "F3 and F5": "1 Fe at 1.87 to 1.88 Å and 1 Ca at 2.22 Å", "F4": "2 Fe at 1.98 Å (148° apart) and 1 Ca at 2.46 Å"}, "shortest_distances_of_other_pairs_Å": {"Ca–Fe": 3.54, "Ca–Ca": 3.8, "Fe–Fe": 3.8}, "lowest_mixture_of_other_formulas": [{"formula": "FeF3", "space_group": "R-3c", "share_of_atoms": 0.571, "formation_energy_eV_per_atom": -2.638, "structure_is_from": "the Materials Project"}, {"formula": "CaF2", "space_group": "Fm-3m", "share_of_atoms": 0.429, "formation_energy_eV_per_atom": -4.259, "structure_is_from": "the Materials Project"}], "energy_above_that_mixture_meV_per_atom": 15}, "measured": ["Measured at an unlisted temperature: a = 5.492 Å, b = 10.076 Å, c = 7.599 Å and β = 110.02° (Graulich et al., Zeitschrift für anorganische und allgemeine Chemie 629, 365, 2003; COD 1534684). The relaxed volume is 0.6% larger. In the measured cell, the relaxed fractional coordinates put every atom within 0.07 Å of its measured place.", "Measured: density 3.22 g/cm³.", "Measured: volume 14.11 Å³/atom (diffraction)."], "notes_on_the_results": {"notes": ["DFT reaches this structure both by itself and after a learned potential has taken the relaxation's first steps. No distortion of lower symmetry was looked for, except any that an order of spins or orbitals brings, so the crystal may be unstable against one.", "The crystal's relaxation moved far from the starting structure.", "Through its 7 F, Ca shares edges with 2 Ca and 2 Fe, and corners with 4 Fe. Through its 6 F, Fe shares edges with 2 Ca, and corners with 4 Ca and 2 Fe (Fe–F–Fe 148°).", "Another structure of this formula, one from the Materials Project in space group C2/c, lies 2 meV per atom above the crystal, which counts as a tie, and its volume is about 2% larger.", "The relaxed crystal is itself among the listed phases, one from the Materials Project, and the Materials Project or the COD lists a sample in its space group.", "Occupations of the d shells' natural orbitals, out of 1 for each spin, with U = 2.5 eV on Fe: Fe, majority 0.99 × 5 and minority 0.21, 0.18, 0.09, 0.08 × 2.", "The band gap is indirect, from Γ to the zone-boundary point k = (0.5, 0, −0.5). The least direct gap lies at the zone-boundary point k = (0.5, 0, 0). Here k is in the reciprocal axes of the conventional cell."]}, "run_times": {"relaxation_and_ground_state": ["The learned potential PET-OMat, first guess at the structure, which DFT may not use (28 atoms): 12 s on 4 vCPUs (AMD EPYC).", "r²SCAN+U single point, 16 runs (spin-polarised): from 12 s (28 atoms, 24 k-points) to 40 s (28 atoms, 108 k-points) on 16 vCPUs, summing to 4.4 min.", "r²SCAN+U single point, 6 runs (28 atoms, light settings): from 16 s (20 k-points) to 28 s (20 k-points, spin-polarised) on 4 vCPUs (AMD EPYC), summing to 2.1 min.", "r²SCAN+U relaxation, 4 runs (28 atoms, spin-polarised): from 12 s (20 k-points, 2 steps) to 22 s (24 k-points, 5 steps) on 16 vCPUs (AMD EPYC), summing to 66 s.", "r²SCAN+U single point with band energies, 2 runs (28 atoms, 108 k-points, spin-polarised): 59 s (bands at 40 k-points) and 1.7 min (bands at 77 k-points) on 16 vCPUs (AMD EPYC).", "Together these used 2.3 vCPU-hours."]}}